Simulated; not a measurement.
{"formula": "C18H8Mn2O6", "space_group": "P2_1/c", "property": "magnetic ground state among collinear orders", "method": {"name": "r²SCAN+rVV10", "program": "dft", "known_error": "On insulators without a U in our tests, it told rightly whether a magnet has a net moment or is an antiferromagnet in 124 of 135, missed measured ordered moments by 0.4 μB on average, and gave an order to 9 of 22 that really have none. Its competing phases and elements may have used any of our builds. Put on one zero, their energies agreed within 0.13 meV per atom in nine of ten, but about one magnetic run in fifty ended in another state."}, "notes": ["In a crystal of molecules, the gap in r²SCAN+rVV10 was typically 35 to 45% narrower than by G₀W₀ in our tests."], "structure": {"cell": {"a": 6.301, "b": 10.829, "c": 11.735, "beta": 99.61}, "sites": [["Mn", "4e", 0.237, 0.214, 0.083], ["H", "4e", 0.0984, 0.1731, 0.3595], ["H", "4e", 0.1122, 0.6956, 0.8061], ["H", "4e", 0.206, 0.7346, 0.5302], ["H", "4e", 0.2525, 0.0629, 0.7207], ["C", "4e", 0.0197, 0.6741, 0.873], ["C", "4e", 0.0701, 0.7106, 0.9913], ["C", "4e", 0.09, 0.1624, 0.4501], ["C", "4e", 0.1282, 0.0725, 0.1217], ["C", "4e", 0.1716, 0.1039, 0.6415], ["C", "4e", 0.2421, 0.0947, 0.5318], ["C", "4e", 0.3704, 0.1428, 0.9793], ["C", "4e", 0.423, 0.0295, 0.5091], ["C", "4e", 0.4655, 0.1964, 0.1923], ["O", "4e", 0.0555, 0.5192, 0.6473], ["O", "4e", 0.384, 0.6829, 0.2377], ["O", "4e", 0.4569, 0.0997, 0.9095]], "relaxed_in": "r²SCAN+rVV10", "starting_structure": "a measured one from the Crystallography Open Database"}, "values": {"magnetic_order": "none", "kind_of_order_is_decided_in_this_method": true, "net_moment_μB_per_formula_unit": 0.0}, "ground_state": {"method": "r²SCAN+rVV10", "program": "dft", "energy_above_hull_meV_per_atom": 379}, "notes_on_the_results": {"notes": ["No moments survive from a start with parallel spins."]}}